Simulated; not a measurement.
{"title": "A matched pair for the selective deposition of Ru: Ru(dmbd)(CO)₃, with no inhibitor, on Ru(0001) and on SnO₂", "precursor": "Ru(dmbd)(CO)₃ [tricarbonyl(2,3-dimethylbutadiene)ruthenium]", "co-reactant": "H₂ [hydrogen]", "series": ["Selective deposition: each precursor, with no inhibitor, on two surfaces. The first is bare Ru(0001), and the second is hydroxylated rutile SnO₂(110), with 4.7 terminal OH and 4.7 bridging OH per nm²", "Selective deposition: Ru(dmbd)(CO)₃ [tricarbonyl(2,3-dimethylbutadiene)ruthenium], with no inhibitor, on two surfaces. The first is bare Ru(0001), and the second is each member in turn"], "method": "Plane-wave PAW DFT, on periodic slabs. Learned potentials quenched any glass and proposed the poses and paths, and r²SCAN+rVV10 refined the lowest, so it gives the structures, bond lengths and charges. The other functionals' energies are single points on those structures, with hybrids only where the slab has a gap. A lower pose or path may exist, and only a few sorts of first reaction were searched.", "known_errors": "Such calculations failed our test of whether they predict a measured selectivity. A kinetic rule, which we fixed beforehand, turned their energies into a call of growth on one surface, on the other, or with no selectivity. It was right for 22 of 50 published cases (44%), where always saying “no selectivity” is right for 25. Of the 25 selective cases it got 6 and had 3 backwards, and it called 9 of the other 25 selective. Where all the functionals agreed it was right for 19 of 38. On 24 further cases it got 11, as does that same guess. This tests the slabs, the energies and that rule together, and says nothing of any one energy's accuracy. The simpler comparisons of rates that are given here weren't tested themselves, and neither they nor the methods' agreement should be read as a forecast of whether or where a film grows. Each surface is one small, ideal patch, which is taken to stay as it is. A rate is that of the most reactive site that was found, however scarce, so a face with few such sites can seem as reactive as one with many. Steps, grain boundaries, dirt, later reactions, the precursor's decomposition in the gas and the growth of nuclei are left out, so a ratio of first steps' rates isn't a film's selectivity. This method's transition states missed our check against measurements: r²SCAN+rVV10 put 18 of 19, mostly of small molecules on silicon and metals, lower against the gas than experiments do, and was off by 0.38 eV on average (76% of their mean size, or 3.7 decades in a rate at 250 °C), and rev-vdW-DF2 by 0.30 eV (59%). A second check judged r²SCAN+rVV10's mean errors by pass marks that we fixed beforehand. Its measurements are mostly of small molecules, and its desorptions mostly of weakly bound ones, near 200 K. The 55 free-energy barriers to desorption from metals were 22% off, mostly too high, which passes, but is no better than guessing one value for all (rev-vdW-DF2 was 30% off, mostly too low, and misses). Without Au and Ag r²SCAN+rVV10's error is 32%, which would miss. The 31 on bare oxides and graphite were 18% off, which passes (rev-vdW-DF2 was 29% off, and misses). The 20 prefactors of desorption were 1.5 decades off, mostly too high, which only just passes, but is no better than guessing one value for all. The 16 free-energy barriers to a first reaction on metals were 26% off, mostly too low, which misses (rev-vdW-DF2 was 26% off, mostly too low, and misses). The 14 free-energy barriers to a layer's decomposition on metals were 51% off, mostly too high, which misses, and is no better than guessing one value for all (rev-vdW-DF2 was 50% off, and misses). The worst was four times too high, in a perfect layer that left its fragments no free site, and 3 more layers gave no value. The 10 chances that a precursor reacts at a collision were 4.2 decades off, too high in 8, which misses, and is no better than guessing one value for all (rev-vdW-DF2 was 4.0 decades off, too high in 8, and misses). About half of those references are our estimates from the dose that saturates a face, whereas the calculation is for its best site. The 12 chances that H₂ or CH₄ reacts at a collision with a metal were 1.6 decades off, too high in 12, which passes (rev-vdW-DF2 was 1.0 decades off, too high in 10, and passes). The 43 full layers' densities were 27% off, which misses. On metals the outcome was right for 42 of 43 molecules that react on heating, and 18 of 27 that leave whole, which misses. Another 5 of its slowest cases hadn't ended. No rate was checked for a precursor of Mo, Ru or Hf, on a native oxide, or for any precursor on a layer.", "definitions": "Energies are electronic ones, in eV, with no zero-point term. A binding energy, a top and a reaction energy count from the surface and the molecule apart, and are negative where they lie lower. A reaction's top is its highest saddle, or what stands in for one, and its products may lie higher still. Its barrier is that top above the whole molecule's bound state, as it's given. No barrier was searched between that state and the gas or a path's start, so the desorption barrier is taken as the binding's size. A reaction's values are those of the site where its path was followed, and its product may lie lower at another. A table of the fastest reaction's rates takes each method's own fastest at each temperature. A star marks what is bound to the surface, and ·H a molecule or ligand that has taken up a hydrogen.", "rates": {"about": "Rates are by transition-state theory, from each named method's energies on r²SCAN+rVV10's structures, with a value for each temperature. The spread is the range of the methods' logarithms. rev-vdW-DF2 and optB88-vdW are close kin, so their agreement shows little. Gases are ideal, with their translation, rigid rotation, symmetry number and spin. Calculated vibrations are r²SCAN+rVV10's harmonic ones, of the whole molecule and of the surface's light atoms that it engages. A small imaginary one counts as real, and any under 50 cm⁻¹ is raised to that. Estimated vibrations come from a rule of ours, which turns a gas's rigid motions into soft vibrations and is fitted to calculated ones, so their prefactors are only typical ones. On 919 calculated states, most of them outside that fit, it misses the free energy's thermal part by 12% on average (about 13-fold in a rate at 280 °C), and by far more with bulky ligands, so it's shifted to match a like calculated state where there is one. Every site is taken to cover 0.2 nm², to match the calculated one, to ignore its neighbours and to trap each molecule that strikes it while it's empty. Desorption follows from that by detailed balance. “At once” marks a constant over kT/h, about 10¹³ s⁻¹, where this theory fails and no spread is given. A reaction's rate is how fast an unreacted site is converted for good, if that were its only reaction. A product can fall back until its by-product leaves, or until a further step uses it up, which is assumed to take a second. Only the time that a site spends unreacted is counted, so a rate can exceed that step's. A reaction with no barrier, whose product lies below the bound molecule, is taken straight from the gas, with no wait as that molecule, so its rate is an upper limit. An H atom that splits off an arriving molecule on a metal is assumed not to return. The rate includes the wait for a molecule, so it can't exceed the collisions, and methods that all reach that limit may still differ on the barrier. Tunnelling, other conformers and a weakly bound molecule's free gliding are left out, so the spread isn't the whole error. These are single steps on an ideal face, and not rates of growth.", "celsius": [150, 250, 350], "pressures_Pa": {"precursor": 10, "co-reactant": 100}}, "surfaces": {"Ru(0001)": {"is": "bare Ru(0001)", "work_function_eV": {"r²SCAN+rVV10": 5.15}}, "SnO₂": {"is": "hydroxylated rutile SnO₂(110), with 4.7 terminal OH and 4.7 bridging OH per nm²", "note": "Binding on this face changes with the number of layers. On the bare slab, split water is bound about 0.1 eV (6%) more weakly than with five or six.", "slab's_band_edges_from_the_vacuum_eV": {"r²SCAN+rVV10": {"highest_filled": -7.49, "lowest_empty": -5.2}, "HSE06-D3(BJ)": {"highest_filled": -8.39, "lowest_empty": -5.0}}}}, "precursor_on_the_clean_surfaces": {"Ru(0001)": {"cell": "1.01 nm², 64 atoms before the gas, 3×3 k-points and 540 eV", "whole_molecule": {"held_by": "9 bonds between its C and the face's Ru, 3 bonds between its O and the face's Ru and 3 bonds between its Ru and the face's Ru", "shortest_distances_Å": {"its C to the face's Ru": 2.13, "its O to the face's Ru": 2.13, "its Ru to the face's Ru": 2.76}, "its_most_stretched_bond": "C–O, by 9%", "bader_charge_of_the_bound_molecule_e": -1.48, "binding_energy_eV": {"r²SCAN+rVV10": -4.14, "rev-vdW-DF2": -3.49, "optB88-vdW": -3.22, "spread": "0.92 eV (22%)"}, "vibrations": "calculated", "desorption": {"log10_prefactor_per_second_at_250_C": 20.8, "log10_rate_constant_per_second": {"r²SCAN+rVV10": [-28.4, -19.0, -12.6], "rev-vdW-DF2": [-20.7, -12.7, -7.4], "optB88-vdW": [-17.4, -10.1, -5.1], "spread": [11.0, 8.9, 7.5]}}}, "fastest_reaction_by_r²SCAN+rVV10_at_250_C": {"equation": "Ru(dmbd)(CO)₃ → Ru(dmbd)(CO)₂* + CO*", "doubts": ["Some of these results are doubtful; see the notes after them."], "sort": "scission of its Ru–CO bond", "bader_charge_of_the_gas's_atoms_at_its_end_e": -1.04, "reaction_energy_eV": {"r²SCAN+rVV10": -4.6, "rev-vdW-DF2": -3.95, "optB88-vdW": -3.8, "spread": "0.80 eV (17%)"}, "vibrations": "calculated", "notes_on_the_results": {"doubts": ["No barrier was found on the path to its product, so its rate is an upper limit.", "Its reaction energy is that of a lower form of the product, to which no way was calculated."]}}, "log10_rate_of_the_fastest_reaction_per_site_per_second": {"r²SCAN+rVV10": [4.2, 4.1, 4.1], "rev-vdW-DF2": [4.2, 4.1, 4.1], "optB88-vdW": [4.2, 4.1, 4.1], "spread": [0.0, 0.0, 0.0]}, "other_reactions": [{"equation": "Ru(dmbd)(CO)₃ → C₉H₉O₃Ru* + H*, by C–H scission", "doubts": ["Some of these results are doubtful; see the notes after them."], "r²SCAN+rVV10": {"top_eV": -3.85, "reaction_energy_eV": -4.82}, "notes_on_the_results": {"doubts": ["In its product's settled form a further bond (Ru–C) is 43% longer than in the gas, and so has all but parted.", "Its reaction energy is that of a lower form of the product, to which no way was calculated."]}}]}, "SnO₂": {"cell": "1.29 nm², 180 atoms before the gas, 1×1 k-points and 540 eV", "whole_molecule": {"held_by": "no bond or hydrogen bond, going by distances", "shortest_distances_Å": {"its H to the face's H": 2.08}, "bader_charge_of_the_bound_molecule_e": 0.02, "binding_energy_eV": {"r²SCAN+rVV10": -0.66, "rev-vdW-DF2": -0.53, "optB88-vdW": -0.78, "HSE06-D3(BJ)": -0.71, "spread": "0.25 eV (38%)"}, "vibrations": "calculated", "desorption": {"log10_prefactor_per_second_at_250_C": 17.7, "log10_rate_constant_per_second": {"r²SCAN+rVV10": [11.0, 12.3, "at once"], "rev-vdW-DF2": [12.6, "at once", "at once"], "optB88-vdW": [9.6, 11.2, 12.2], "HSE06-D3(BJ)": [10.5, 11.9, 12.8], "spread": [3.0, null, null]}}}, "fastest_reaction_by_r²SCAN+rVV10_at_250_C": {"equation": "Ru(dmbd)(CO)₃ → Ru(dmbd)(CO)₂* + CO", "sort": "loss of its CO to the gas", "lengths_at_its_top_Å": {"Ru–C, parting": 2.65, "Ru–O, forming": 2.39}, "barrier_eV": {"r²SCAN+rVV10": 1.43, "rev-vdW-DF2": 1.29, "optB88-vdW": 1.21, "HSE06-D3(BJ)": 1.61, "spread": "0.40 eV (28%)"}, "top_eV": {"r²SCAN+rVV10": 0.77, "rev-vdW-DF2": 0.76, "optB88-vdW": 0.43, "HSE06-D3(BJ)": 0.9, "spread": "0.47 eV (61%)"}, "reaction_energy_with_the_by_product_in_the_gas_eV": {"r²SCAN+rVV10": 0.73, "rev-vdW-DF2": 0.89, "optB88-vdW": 0.61, "HSE06-D3(BJ)": 0.63, "spread": "0.28 eV (38%)"}, "desorption_barrier_of_the_by_product_eV": {"r²SCAN+rVV10": 0.1, "rev-vdW-DF2": 0.06, "optB88-vdW": 0.13, "HSE06-D3(BJ)": 0.08, "spread": "0.07 eV (70%)"}, "vibrations": "calculated", "log10_prefactor_per_second_at_250_C": 13.1}, "log10_rate_of_the_fastest_reaction_per_site_per_second": {"r²SCAN+rVV10": [-10.6, -8.7, -7.4], "rev-vdW-DF2": [-10.8, -8.7, -7.4], "optB88-vdW": [-6.7, -5.5, -4.7], "HSE06-D3(BJ)": [-11.7, -10.0, -8.5], "spread": [5.0, 4.5, 3.8]}, "other_reactions": [{"equation": "O–H* + Ru(dmbd)(CO)₃ → O–Ru(CO)₃(dmbd·H)*", "doubts": ["Some of these results are doubtful; see the notes after them."], "r²SCAN+rVV10": {"top_eV": 0.45, "reaction_energy_eV": -0.42}, "notes_on_the_results": {"doubts": ["At 250 °C its product mostly falls back.", "Its saddle is very loose, or another motion's."]}}]}}, "co_reactant_on_the_clean_surface": {"Ru(0001)": {"cell": "1.01 nm², 64 atoms before the gas, 3×3 k-points and 510 eV", "doubts": ["Some of these results are doubtful; see the notes after them."], "whole_molecule": {"held_by": "2 bonds between its H and the face's Ru", "shortest_distances_Å": {"its H to the face's Ru": 1.7}, "its_most_stretched_bond": "H–H, by 28%", "bader_charge_of_the_bound_molecule_e": -0.07, "binding_energy_eV": {"r²SCAN+rVV10": -0.68, "rev-vdW-DF2": -0.51, "optB88-vdW": -0.43, "spread": "0.25 eV (37%)"}, "vibrations": "calculated", "desorption": {"log10_prefactor_per_second_at_250_C": 14.7, "log10_rate_constant_per_second": {"r²SCAN+rVV10": [7.1, 8.5, 9.5], "rev-vdW-DF2": [9.1, 10.2, 10.9], "optB88-vdW": [10.1, 11.0, 11.6], "spread": [3.0, 2.5, 2.1]}}}, "fastest_reaction_by_r²SCAN+rVV10_at_250_C": {"equation": "H₂ → H* + H*", "doubts": ["Some of these results are doubtful; see the notes after them."], "sort": "scission of its H–H bond", "lengths_at_its_top_Å": {"H–H, parting": 1.17}, "bader_charge_of_the_gas's_atoms_at_its_end_e": -0.56, "barrier_eV": {"r²SCAN+rVV10": 0.02, "rev-vdW-DF2": 0.03, "optB88-vdW": 0.04, "spread": "0.02 eV"}, "top_eV": {"r²SCAN+rVV10": -0.66, "rev-vdW-DF2": -0.48, "optB88-vdW": -0.38, "spread": "0.28 eV (42%)"}, "reaction_energy_eV": {"r²SCAN+rVV10": -1.38, "rev-vdW-DF2": -1.17, "optB88-vdW": -1.04, "spread": "0.34 eV (25%)"}, "vibrations": "calculated", "notes_on_the_results": {"doubts": ["By r²SCAN+rVV10 at 250 °C its H could return within a second, so its rate holds only if that H is carried off."]}}, "log10_rate_of_the_fastest_reaction_per_site_per_second": {"r²SCAN+rVV10": [6.3, 6.2, 6.2], "rev-vdW-DF2": [6.3, 6.2, 6.2], "optB88-vdW": [6.3, 6.2, 6.2], "spread": [0.0, 0.0, 0.0]}, "notes_on_the_results": {"doubts": ["The bound molecule has a bond far longer than in the gas (H–H, by 28%), so it's only loosely called whole."]}}}, "comparison": {"about": "These are calculated steps on ideal slabs, and no forecast of whether or where a film grows, even where the methods agree. A rule that we built on such steps called 22 of 50 published cases of selective deposition rightly (44%), where always saying “no selectivity” gets 25. What follows comes from the same states as the rates above. The precursor's uptake is how often an empty site gains it for at least a second. Where the bound molecule stays that long, every collision is assumed to count, less any that a calculated saddle before that state turns back. Otherwise it's the collisions times the chance of its likeliest reaction that leaves its central atom there. It has a range where a product can fall back or carry that atom off, or where the whole molecule, if it ignored its neighbours, would fill most sites but leaves within a second, as the further step that uses that state up takes a second or no time. Where r²SCAN+rVV10 has a by-product leave within that second, its calculated exit is the further step, and gives no range.", "log10_of_the_precursor's_uptake_on_Ru(0001)_over_that_on_SnO₂": {"r²SCAN+rVV10": ["12.6 to 14.8", "11.3 to 12.9", "10.4 to 11.5"], "rev-vdW-DF2": [15.0, 12.9, 11.5], "optB88-vdW": [10.9, 9.6, 8.8], "spread": [4.1, 3.3, 2.7]}, "at_250_C": "By r²SCAN+rVV10, on Ru(0001) the precursor binds by 4.1 eV and stays, and is assumed to be taken up at every collision, which is an upper limit, as any barrier on its way in is left out. On SnO₂ the precursor is taken up by reacting (Ru(dmbd)(CO)₃ → Ru(dmbd)(CO)₂* + CO), at about 10^-9 s⁻¹, or at about 10^-7 s⁻¹ if the product of another path (O–H* + Ru(dmbd)(CO)₃ → O–Ru(CO)₃(dmbd·H)*), which can fall back, is used up at once. Its calculated uptake is at least tenfold faster on Ru(0001) by all 3 methods."}}